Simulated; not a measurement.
{"property": "capture of carriers at a defect's level", "host": "Hf₀.₅Zr₀.₅O₂ in hafnia's polar orthorhombic form, with Hf and Zr in alternate (001) planes", "formula": "HfZrO4", "space_group": "Pc", "defect": "F on a site of O next to W on a site of Hf", "symbol": "F_O–W_Hf", "level": "(-1/-2)", "lies_on": "site 2 of O's 4 kinds (2 Hf and 1 Zr at a mean 2.11 Å in the crystal)", "series": ["Capture at the levels of F_O–W_Hf in Hf₀.₅Zr₀.₅O₂ in hafnia's polar orthorhombic form, with Hf and Zr in alternate (001) planes", "Capture at the (-1/-2) level of F_O in Hf₀.₅Zr₀.₅O₂ in hafnia's polar orthorhombic form, with Hf and Zr in alternate (001) planes, alone and with a neighbouring defect", "Capture at the (-1/-2) level of W_Hf in Hf₀.₅Zr₀.₅O₂ in hafnia's polar orthorhombic form, with Hf and Zr in alternate (001) planes, alone and with a neighbouring defect"], "method": "Every value is calculated by DFT, and not measured, in our plane-wave PAW DFT code. Each is under its method's name: the screened hybrid HSE06; DD-r²SCAN, which is r²SCAN with a share of 1/ε∞ = 0.205 of unscreened exact exchange; the middle-range hybrid HISS; or plain r²SCAN, whose gap is too narrow. The cell has 144 sites, on r²SCAN's lattice, with one mean-value k-point and smooth cutoffs centred on 510 eV (HSE06 and HISS) and 570 eV (DD-r²SCAN and r²SCAN). Each charge's start came from a search of many sites, shapes and spins in r²SCAN and HSE06, on an earlier build. HSE06 relaxed those starts. To find two states that a downhill path joins, one charge's structure is then given the other charge and relaxed. Each method relaxed both states at those spins, and followed each along the line through the minima, with closed shells kept unpolarised. Lower electronic states were searched for at both minima's structures, and not at the other points. The points take a looser SCF tolerance than the default, which moved a test's energy by under 0.2 meV. Where the carrier leaves its orbital on the defect, the difference of the two curves is extended as a straight line. Levels have Kumagai and Oba's correction (Phys. Rev. B 89, 195205), and count from that method's own band edges. The ions beyond the cell are added, as a second vibration that a point charge displaces, to the relaxation energies, Huang–Rhys factors, light, barriers and cross-sections. Cross-sections follow Alkauskas, Yan and Van de Walle (Phys. Rev. B 90, 075202), on each method's anharmonic curves. All take HSE06's electron–phonon coupling with the bands within 26 meV of the edge, uncorrected for the cell's charge, and a point charge's Sommerfeld factor at HSE06's harmonic mean mass. That analysis is by our own code. There is no spin–orbit coupling, dispersion term, vibrational entropy or narrowing of the gap by vibrations.", "lab_check": {"result": "This kind missed most of the marks that were set before it was compared with measurements. Only its levels passed. The figures are HSE06's, mostly for Si, Ge and GaN, and no gate oxide or silicon nitride was checked.", "levels": "Passed in HSE06 and DD-r²SCAN, and missed in the other two. 55 of 57 were found, and missed by 0.13 eV on average (10% of the gap), and by up to 0.67. DD-r²SCAN's missed by 0.13, HISS's by 0.18 and r²SCAN's by 0.28. Differences within a host missed by 0.14 eV, which is 90% of their mean size, though those over 0.2 eV had the right sign in 93% of pairs. The only three in oxides (Ga₂O₃ and ZnO) were all about 0.4 eV too shallow (34 to 71% of their depth). HSE06's gaps of GaN and AlN are 8% too narrow, and the other hybrids' 5 to 16% too wide. Oxides' gaps may be further off.", "relaxation_energies": "Missed. 20 were too large by 0.17 eV on average (53% of the measured mean), as an offset and not a factor, and the other hybrids' were larger still. In GaN about 0.07 eV of that comes from how the measured ones are defined. Changes within a host were good to 28%, and those over 0.1 eV had the right sign in 96% of pairs. Ten phonon energies were 37% too low, largely as they leave out the ions beyond the cell.", "light": "Missed. All 16 energies were too low, by 0.45 eV on average (17%; DD-r²SCAN's missed by 12% and HISS's by 11%) and by up to 1.3 in ZnO, though changes over 0.2 eV within a host all had the right sign. Ten widths in GaN were within 11% on average, but their order was unreliable.", "cross_sections": "Missed badly. 30 of 44 got a value. The 16 that release under three times their relaxation energy were off by a median factor of 10, and by up to 10⁵. The other 14 were off by a median factor of about 6,000, and by up to 10¹⁰ or more, nearly all too low, as were all 7 at attractive centres.", "barriers": "Missed. The cross-sections' own had a value for only 11, which missed by 0.02 eV on average, or as much as their size. Of the 16 classical barriers on the curves, 8 were under 0.1 eV, and the rest were 0.12 to 2.3 eV. So a high barrier or a small cross-section here doesn't show that the real capture is slow."}, "known_error": "A random sample, of 69 levels of 25 defects, was repeated in HSE06 in a cell about twice as large, at one k-point. In gaps over 2 eV the levels moved by 0.3% of the gap on average, the relaxation energies by 1.5% of their mean and the barriers by 5% of theirs. In narrower gaps those were 1.3%, 7% and 27%, the last mostly in a few cases. Cross-sections typically moved under twofold, but at worst by over 10⁵ (in Ge). By the later, fuller set of those repeats, about one in nine distances between the minima, and one in seven Huang–Rhys factors, moved by 10% or more. Searching 26 crossings in all coordinates changed their barriers by about 20% of their mean, and lowered 5 by over 0.1 eV. In a small cell, VASP's HSE06 repeated 172 sums of the two relaxation energies to 0.3% of their mean in the wider gaps, and to 0.5% in the narrower. In one more it ended in another electronic state, and was 55% higher. A barrier that rests on an extended curve is rough. Searching 61 defects again, with three times the random moves, found a lower state at 7 of their 183 stable charges (4%).", "definitions": "Q is the mass-weighted distance along the straight line from the higher charge's minimum (x = 0) to the lower's (x = 1). A charge's relaxation energy is its energy at the other's structure above its own minimum. Its phonon energy is from the cell's curvature along Q about that minimum, and its Huang–Rhys factor counts the phonons in its relaxation. A barrier on the curves is the least classical energy at which the two states meet, with the carrier at its band's edge. Tunnelling or a crossing off the line can make a real activation energy far lower, and a repulsive centre's field adds to it. Marcus's is (released − λ)²/4λ, for the mean relaxation energy λ, where the two are within twofold. A capture is inverted if it releases more than the final charge's relaxation energy. Light's energies are vertical ones, between the level and that band's edge. They're given where they lie in the gap and both charges keep the carrier on the defect, and don't show that it glows. A width is at half height, for a Gaussian. It takes one vibration along the line for all those in the cell, and so is narrower than they would give wherever soft and stiff ones both take part. A cross-section is for direct capture by many phonons alone, into one final structure, and is the coefficient over √(3kT/m), with the density-of-states mass. It leaves out capture through excited or hydrogen-like states, other vibrations, Auger capture and light, so a real one can be far larger. The carrier is taken to be in its band, though many oxides trap holes by themselves. A host's atom between the sites, with an empty site beside it, has sometimes just swung aside by about 1 Å, with its bonds whole. A small v is a vacancy.", "notes_with_values_in_HSE06_unless_they_name_another_method": ["In this host HSE06 traps a hole with no defect, about 0.35 eV from its band's edge. So a defect binds one only by as much as its level is deeper than that.", "Some of these results are doubtful; see the notes after them."], "band_gap_eV": {"HSE06": 5.62, "DD-r²SCAN": 6.33, "HISS": 6.49, "r²SCAN": 4.47}, "level_above_valence_band_eV": {"HSE06": 4.92, "DD-r²SCAN": 5.39, "HISS": 5.79, "r²SCAN": 4.03}, "distance_between_the_minima_u½Å": {"HSE06": 6.38, "DD-r²SCAN": 6.35, "HISS": 6.46, "r²SCAN": 6.17}, "longest_move_of_an_atom_Å": {"HSE06": 0.42, "DD-r²SCAN": 0.42, "HISS": 0.44, "r²SCAN": 0.39}, "part_of_each_relaxation_energy_from_ions_beyond_the_cell_eV": 0.29, "states": [{"charge": -1, "net_spin_μB": 2, "structure_in_HSE06": "One W lies 0.58 Å from a 7-fold site of Hf, with 5 O at 2.05 to 2.25 Å, 1 F at 2.32 Å and 1 Zr at 2.81 Å. One F lies on a 3-fold site of O, with 1 Zr at 2.28 Å, 1 Hf at 2.30 Å, 1 W at 2.32 Å and 6 O at 2.52 to 2.86 Å. Those two atoms are 2.32 Å apart.", "relaxation_energy_eV": {"HSE06": 1.34, "DD-r²SCAN": 1.4, "HISS": 1.51, "r²SCAN": 1.22}, "phonon_energy_meV": {"HSE06": 18, "DD-r²SCAN": 18, "HISS": 19, "r²SCAN": 17}, "Huang_Rhys_factor": {"HSE06": 62.0, "DD-r²SCAN": 64.0, "HISS": 67.0, "r²SCAN": 59.0}}, {"charge": -2, "net_spin_μB": 1, "structure_in_HSE06": "One W lies 0.69 Å from a 7-fold site of Hf, with 5 O at 2.02 to 2.34 Å, 1 F at 2.31 Å and 1 Zr at 2.81 Å. One F lies on a 3-fold site of O, with 1 Zr at 2.22 Å, 1 Hf at 2.28 Å, 1 W at 2.31 Å and 6 O at 2.52 to 2.87 Å. Those two atoms are 2.31 Å apart. Of the host's other atoms, these have drawn together: O–Hf from 3.44 to 2.71 Å.", "relaxation_is_a_rough_one_from_an_extended_curve_in": "HSE06, DD-r²SCAN, HISS and r²SCAN", "relaxation_energy_eV": {"HSE06": 1.59, "DD-r²SCAN": 1.63, "HISS": 1.71, "r²SCAN": 1.42}, "phonon_energy_meV": {"HSE06": 21, "DD-r²SCAN": 21, "HISS": 22, "r²SCAN": 20}, "Huang_Rhys_factor": {"HSE06": 66.0, "DD-r²SCAN": 67.0, "HISS": 69.0, "r²SCAN": 60.0}}], "electron_capture": {"reaction": "F_O–W_Hf(-1) + e⁻ → F_O–W_Hf(-2)", "centre": "repulsive", "energy_released_eV": {"HSE06": 0.7, "DD-r²SCAN": 0.94, "HISS": 0.7, "r²SCAN": 0.44}, "barrier_rests_on_an_extended_curve_in": "HSE06, DD-r²SCAN, HISS and r²SCAN", "barrier_on_the_curves_eV": {"DD-r²SCAN": 0.09}, "Marcus's_barrier_eV": {"HSE06": 0.1, "DD-r²SCAN": 0.06, "HISS": 0.13, "r²SCAN": 0.15}, "absorbed_light_that_frees_the_carrier_eV": {"HSE06": 2.04, "DD-r²SCAN": 2.34, "HISS": 2.22, "r²SCAN": 1.66}, "direct_multiphonon_cross_section_at_300_K_cm²": {"HSE06": 2e-18, "DD-r²SCAN": 1.8e-17, "HISS": 5.4e-19, "r²SCAN": 3.8e-19}, "its_range_among_the_hybrids_in_decades": 1.5, "in_HSE06": {"coupling_eV_per_u½Å": 0.019, "coupling_taken_at": "F_O–W_Hf(-2)", "Sommerfeld_factor_at_300_K": 0.015, "coefficient_at_300_K_cm³_per_s": 1.7e-11, "cross_section_cm²": {"150 K": 2e-20, "450 K": 1.3e-17}, "its_activation_energy_near_300_K_eV": 0.14}}, "hole_capture": {"reaction": "F_O–W_Hf(-2) + h⁺ → F_O–W_Hf(-1)", "centre": "attractive", "energy_released_eV": {"HSE06": 4.92, "DD-r²SCAN": 5.39, "HISS": 5.79, "r²SCAN": 4.03}, "barrier_rests_on_an_extended_curve_in": "HSE06, DD-r²SCAN and HISS", "barrier_on_the_curves_eV": {"HSE06": "over 2.5", "DD-r²SCAN": "over 2.5", "HISS": "over 2.5", "r²SCAN": "not found, as too few points count"}, "Marcus's_barrier_eV": {"HSE06": 2.03, "DD-r²SCAN": 2.48, "HISS": "over 2.5", "r²SCAN": 1.4}, "emitted_light_eV": {"HSE06": 3.58, "DD-r²SCAN": 3.99, "HISS": 4.28, "r²SCAN": 2.81}, "its_width_at_0_K_eV": {"HSE06": 0.44, "DD-r²SCAN": 0.45, "HISS": 0.46, "r²SCAN": 0.43}, "doubts_on_the_cross_section": "In HSE06 the capture releases over three times its relaxation energy, where one vibration gives far too little, and other routes usually take over. An attractive centre often captures much faster through its hydrogen-like states.", "direct_multiphonon_cross_section_at_300_K_cm²": {"HSE06": "under 1e-24", "DD-r²SCAN": "under 1e-24", "HISS": "under 1e-24"}, "in_HSE06": {"coupling_eV_per_u½Å": 0.0062, "coupling_taken_at": "F_O–W_Hf(-2)", "Sommerfeld_factor_at_300_K": 18.0}}, "agreement_between_methods": {"the_level_lies": {"in the gap's upper half": "HSE06, DD-r²SCAN, HISS and r²SCAN"}, "the_lower_barrier_on_the_curves_is": {"the electron's": "HSE06, DD-r²SCAN and HISS"}, "the_electron's_capture_is": {"not inverted": "HSE06, DD-r²SCAN, HISS and r²SCAN"}, "the_hole's_capture_is": {"inverted": "HSE06, DD-r²SCAN, HISS and r²SCAN"}, "range_of_λ_among_the_hybrids_as_percent_of_its_mean": 9}, "atoms_in_HSE06": {"orbital_that_takes_the_carrier": "By Löwdin's projections at x = 0.5 and one k-point, which can make like atoms differ, it has 45% on W1 (mostly d), 17% on Zr2 (mostly d) and 12% on Hf2 (mostly d), and 4% on the half of the atoms that is furthest from the defect.", "bonds_and_near_distances_that_change_most_Å_from_-1_to_-2": ["O2–Hf3 3.120 → 2.708", "Hf2–O8 2.134 → 2.396", "O4–W1 2.152 → 2.316", "Zr1–O3 3.067 → 2.941", "Hf2–O10 2.246 → 2.371", "Zr2–O9 2.201 → 2.304"], "columns": "atom | place at x = 0, in Å from the defect's middle | move to x = 1, in Å | moments at x = 0 and 1, in μB | Bader charges likewise", "nearest_atoms": ["W1 | 0.65 -0.82 0.49 | 0.03 0.23 0.08 | 1.59 0.86 | 1.73 1.33", "F1 | -0.65 0.82 -0.49 | -0.09 -0.04 -0.14 | 0.03 0.01 | -0.83 -0.83", "O1 | 1.39 -2.41 1.55 | 0.02 0.14 -0.03 | 0.05 0.03 | -1.34 -1.34", "O2 | 0.56 0.15 2.30 | -0.10 -0.28 0.30 | 0.07 0.01 | -1.33 -1.33", "O3 | 1.87 0.32 -0.72 | -0.09 -0.01 -0.12 | 0.05 0.03 | -1.35 -1.33", "O4 | 1.25 -2.17 -1.08 | -0.02 0.04 0.01 | 0.06 0.02 | -1.38 -1.38", "O5 | -1.15 -1.81 1.41 | -0.02 0.02 -0.02 | 0.03 0.01 | -1.36 -1.35", "Zr1 | -0.12 1.90 -2.43 | 0.01 0.00 -0.01 | 0.01 0.00 | 2.74 2.74", "Hf1 | -2.55 1.91 0.22 | 0.01 0.01 -0.02 | 0.00 0.00 | 2.78 2.78", "O6 | -1.44 3.14 -1.09 | -0.02 0.01 -0.03 | 0.00 0.00 | -1.39 -1.39", "O7 | -3.32 0.21 -0.54 | -0.02 0.01 -0.01 | 0.00 0.00 | -1.38 -1.38", "Zr2 | -0.22 1.92 2.77 | 0.09 -0.11 -0.09 | 0.03 -0.01 | 2.71 2.58", "Hf2 | 2.80 1.87 0.19 | -0.17 -0.17 0.16 | 0.02 -0.02 | 2.76 2.58", "Hf3 | 0.17 -0.79 5.25 | 0.01 -0.01 -0.04 | 0.00 0.00 | 2.78 2.77", "O8 | 3.82 3.24 -1.09 | -0.01 -0.01 0.01 | 0.00 0.00 | -1.39 -1.39", "O9 | -1.46 3.26 3.99 | 0.05 -0.02 -0.05 | 0.00 0.00 | -1.39 -1.39", "O10 | 4.04 3.28 1.44 | 0.01 -0.02 0.03 | 0.00 0.00 | -1.39 -1.38"]}, "curves_in_HSE06": {"columns": "x | Q in u½Å | the cell's energy in eV above its own minimum, of F_O–W_Hf(-1) | of F_O–W_Hf(-2). Brackets mark a point that the curve leaves out, as one charge's electrons are changing their state there or before it, and a dash one that wasn't obtained.", "points": ["-1.02 | -6.54 | 2.621 | (3.391)", "-0.79 | -5.02 | 1.423 | (2.213)", "-0.55 | -3.50 | 0.629 | (1.436)", "-0.34 | -2.19 | 0.222 | (1.043)", "0.00 | 0.00 | 0.000 | (0.825)", "0.25 | 1.60 | 0.081 | (0.726)", "0.50 | 3.19 | 0.282 | 0.414", "0.75 | 4.79 | 0.593 | 0.121", "1.00 | 6.38 | 1.050 | 0.000", "1.28 | 8.16 | 1.804 | 0.187", "1.49 | 9.53 | 2.647 | 0.620", "1.72 | 11.00 | (3.898) | 1.418", "1.96 | 12.49 | (5.575) | 2.618"]}, "host_crystal": {"primitive_cell_Å": ["0.0000 5.0511 0.0000", "-0.0077 0.0000 5.0781", "5.2654 0.0000 -0.0080"], "supercell_matrix": [[-2, 1, -1], [1, -2, -1], [-1, -2, 1]], "nearest_image_Å": 12.5, "means_over_directions_in_r²SCAN": {"optical_permittivity": 4.88, "static_permittivity": 23.6, "mean_longitudinal_optical_phonon_meV": 83}, "masses_of_one_band_and_valley_in_HSE06": {"electron": {"density_of_states": 1.8, "harmonic_mean": 1.8}, "hole": {"density_of_states": 2.5, "harmonic_mean": 1.7}}}, "notes_on_the_results": {"notes_with_values_in_HSE06_unless_they_name_another_method": ["In HSE06, DD-r²SCAN and HISS the carrier changes its orbital on the defect between the minima. The curves keep to one orbital, so barriers beyond that change are less sure."]}, "run_times": ["HSE06 relaxation and search for lower electronic states in our DFT code, 3 runs (144 atoms): 48 to 50 s each on one H100.", "HSE06 in our DFT code: both charges' relaxations, the points of both curves, and the searches for lower electronic states (144 atoms): 285 s on one H100.", "HSE06 relaxation of the perfect supercell, and band edges in the primitive cell, in our DFT code (144 atoms): 24 s on one H200.", "HSE06 electron–phonon couplings with the band edges in our DFT code (144 atoms): 109 s on one H100.", "DD-r²SCAN in our DFT code: both charges' relaxations, the points of both curves, and the searches for lower electronic states (144 atoms): 439 s on one H100.", "DD-r²SCAN relaxation of the perfect supercell, and band edges in the primitive cell, in our DFT code (144 atoms): 31 s on one H200.", "HISS in our DFT code: both charges' relaxations, the points of both curves, and the searches for lower electronic states (144 atoms): 410 s on one H100.", "HISS relaxation of the perfect supercell, and band edges in the primitive cell, in our DFT code (144 atoms): 34 s on one H200.", "r²SCAN in our DFT code: both charges' relaxations, the points of both curves, and the searches for lower electronic states (144 atoms): 1,594 s on 32 vCPUs (Intel Xeon 6975P-C).", "r²SCAN relaxation of the perfect supercell, and band edges in the primitive cell, in our DFT code (144 atoms): 30 s on 32 vCPUs (AMD EPYC)."]}